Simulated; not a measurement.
{"material": "KTaO₃/LaSc₀.₇₅Lu₀.₂₅O₃ on KTaO₃(001)", "family": "junctions of perovskite oxides", "design": {"substrate": "KTaO3", "face": "001", "first": "KTaO3", "second": "LaSc0.75Lu0.25O3"}, "junction": "KTaO₃/LaSc₀.₇₅Lu₀.₂₅O₃ on KTaO₃(001)", "structure": "perovskite", "substrate": "KTaO₃", "face": "(001)", "method": {"program": "dft", "version": "0.2.0 for most permittivities and relaxations of superlattices", "settings": "PAW at 520 eV. Each layer is relaxed in r²SCAN as a strained bulk crystal. Its band edges are those of a dielectric-dependent hybrid, which is PBE0 with its share of exact exchange set once to the inverse of the layer's electronic permittivity in r²SCAN. r²SCAN adds the shifts from a finer k-mesh and from spin–orbit coupling. The potentials at the atoms of an r²SCAN superlattice line up the two layers, whose middles are held while the interfaces relax, and the barriers are the mean of its two interfaces'."}, "check_against_measurements": {"summary": "The barrier for holes was compared with five measured junctions (Schafranek et al., 2011; Treske et al., 2015; Baniecki et al., 2017; Kim et al., 2019; Hoffmann et al., 2026), which are too few for a verdict. Two of the five are photoemission values that their authors think 0.3 and 0.4 eV too small, and two more junctions were left out since laboratories disagree. Its mean error was 0.58 eV in a value, more than the measured values' mean size of 0.34 eV, and 0.43 eV in a change between two junctions, which beats predicting no change (0.73 eV) only through one of the five. Two barriers calculated as 1.1 eV were measured as 0.16 and 0.30 eV, and one calculated as −0.54 eV as 0.15 eV. HSE06, which hadn't been chosen beforehand, did better on the same five, with 0.37 eV in a value and 0.16 eV in a change. The barrier for electrons did worse than predicting no change, with a mean error of 1.2 eV on six junctions, whose values were derived from valence offsets and gaps, or from tunnelling fits that their authors call underestimates (Kim et al., 2017 and 2019; Cho et al., 2021). Alloys and the gaps are unchecked.", "properties": {"barrier for holes": {"bar": "missed, with too few cases, an error in a change of 0.43 eV, against a bar of 0.35 and 0.73 for predicting no change, and an error in a value of 0.58 eV, against a bar of 0.17", "least_change_taken_as_resolved": "0.75 eV"}}, "failed": {"barrier for electrons": "an error in a change of 0.83 eV, against a bar of 0.13 and 0.27 for predicting no change"}}, "warnings": "An alloy is one small ordered cell, the interfaces are undoped, and the atoms don't vibrate. Whether a layer could be grown, or would relax its strain, separate or take another structure, is untested. Each bulk layer keeps a centre of inversion, so a ferroelectric is calculated unpolarised. The superlattice's free planes can polarise. In five junctions with a titanate, barring their moves in the plane changed the r²SCAN line-up by up to 0.05 eV. Relaxed in the DFT code's r²SCAN, eleven alloys' lattice constants lay from 0.1% below to 0.8% above the interpolated ones, so an alloy's strains can be out by that much. Two B cations in equal amounts are in rock-salt order, whose gap may be far from a random alloy's. The layers share an AO plane at one interface and a BO₂ plane at the other, and the barriers are the mean of the two. Those planes leave no charge even where the cations' valences differ, so any electron gas is left out.", "definitions": "The barrier for electrons is the second layer's conduction edge less the first's, and that for holes is the first's valence edge less the second's. Of the four methods, the last is the result, and the only one that the check against measurements speaks of. The substrate only sets the lattice in the plane. Strain is positive under tension, against a lattice that in an alloy is interpolated linearly between calculated ones.", "barriers_from_the_first_layer_into_the_second_eV": {"r²SCAN": {"electrons": 2.18, "holes": -0.561}, "HSE06": {"electrons": 2.563, "holes": -0.326}, "dielectric-dependent hybrid": {"electrons": 2.559, "holes": -0.256}, "that hybrid with spin–orbit coupling": {"electrons": 2.712, "holes": -0.454}}, "calculated_alignment": "staggered (type II)", "layers": [{"material": "KTaO₃", "is_an_ordered_model_of_an_alloy": false, "strains_along_the_cell_vectors_in_the_plane_percent": [0.0, 0.0], "principal_strains_in_the_plane_percent": [0.0, 0.0], "strain_along_the_growth_percent": -0.0, "mean_bonds_A": {"Ta–O": 1.995}, "mean_B_O_B_angles_degrees": {"in the plane": 180.0, "across the plane": 180.0}, "electronic_permittivity_r2scan": 4.91, "share_of_exact_exchange": 0.204, "orbitals_of_the_edges_r2scan": {"valence": {"O 2p": 1.0}, "conduction": {"Ta 5d": 1.0}}, "gap_eV": {"r²SCAN": 2.626, "HSE06": 3.579, "dielectric-dependent hybrid": 3.922, "that hybrid with spin–orbit coupling": 3.775}, "structure_before_relaxing_A": {"symbols": ["O", "O", "O", "O", "O", "O", "O", "O", "O", "O", "O", "O", "Ta", "Ta", "Ta", "Ta", "K", "K", "K", "K"], "cell": [[5.643, 0.0, 0.0], [0.0, 5.643, 0.0], [0.0, 0.0, 7.98]], "positions": [[1.269675, 1.551825, -0.19951], [4.091175, 1.269675, 0.19951], [1.551825, 4.373325, -0.19951], [4.373325, 4.091175, 0.19951], [0.282136, 0.0, 1.995], [2.539364, 2.8215, 1.995], [1.269675, 1.551825, 4.18951], [4.091175, 1.269675, 3.79049], [1.551825, 4.373325, 4.18951], [4.373325, 4.091175, 3.79049], [-0.282136, 0.0, 5.985], [3.103636, 2.8215, 5.985], [0.0, 0.0, 0.0], [2.8215, 2.8215, 0.0], [0.0, 0.0, 3.99], [2.8215, 2.8215, 3.99], [2.8215, 0.0, 1.995], [0.0, 2.8215, 1.995], [2.8215, 0.0, 5.985], [0.0, 2.8215, 5.985]]}, "structure_after_relaxing_A": {"symbols": ["O", "O", "O", "O", "O", "O", "O", "O", "O", "O", "O", "O", "Ta", "Ta", "Ta", "Ta", "K", "K", "K", "K"], "cell": [[5.643, 0.0, 0.0], [0.0, 5.643, 0.0], [0.0, 0.0, 7.979833]], "positions": [[1.410542, 1.410984, 7.979311], [4.232042, 1.410516, 0.000522], [1.410958, 4.232484, 7.979311], [4.232458, 4.232016, 0.000522], [0.000791, -5.2e-05, 1.994958], [2.820709, 2.821448, 1.994958], [1.410542, 1.410984, 3.990439], [4.232042, 1.410516, 3.989395], [1.410958, 4.232484, 3.990439], [4.232458, 4.232016, 3.989395], [5.642209, 5.2e-05, 5.984875], [2.822291, 2.821552, 5.984875], [0.0, -0.0, 0.0], [2.8215, 2.8215, 0.0], [0.0, -0.0, 3.989917], [2.8215, 2.8215, 3.989917], [2.821659, -0.000217, 1.994958], [-0.000159, 2.821283, 1.994958], [2.821341, 0.000217, 5.984875], [0.000159, 2.821717, 5.984875]]}}, {"material": "LaSc₀.₇₅Lu₀.₂₅O₃", "is_an_ordered_model_of_an_alloy": true, "strains_along_the_cell_vectors_in_the_plane_percent": [-2.34, -2.34], "principal_strains_in_the_plane_percent": [-2.34, -2.34], "strain_along_the_growth_percent": 2.17, "mean_bonds_A": {"Sc–O": 2.094, "Lu–O": 2.167}, "warning": "The spin–orbit shift of a valence edge with Lu 4f in it is r²SCAN's, and is too large. In LaLuO₃ the DFT code gives 0.21 eV in r²SCAN, and 0.04 eV in the hybrid itself.", "mean_B_O_B_angles_degrees": {"in the plane": 146.3, "across the plane": 148.9}, "electronic_permittivity_r2scan": 4.59, "share_of_exact_exchange": 0.218, "orbitals_of_the_edges_r2scan": {"valence": {"O 2p": 0.714, "Lu 4f": 0.252, "La 5d": 0.015, "La 4f": 0.006}, "conduction": {"O 2p": 0.026, "Sc 3d": 0.559, "Lu 5d": 0.051, "La 5d": 0.105, "La 4f": 0.258}}, "gap_eV": {"r²SCAN": 4.245, "HSE06": 5.816, "dielectric-dependent hybrid": 6.225, "that hybrid with spin–orbit coupling": 6.034}, "structure_before_relaxing_A": {"symbols": ["O", "O", "O", "O", "O", "O", "O", "O", "O", "O", "O", "O", "Sc", "Sc", "Sc", "Lu", "La", "La", "La", "La"], "cell": [[5.643, 0.0, 0.0], [0.0, 5.643, 0.0], [0.0, 0.0, 8.288746]], "positions": [[1.269675, 1.551825, -0.207202], [4.091175, 1.269675, 0.207202], [1.551825, 4.373325, -0.207202], [4.373325, 4.091175, 0.207202], [0.282173, 0.0, 2.072187], [2.539327, 2.8215, 2.072187], [1.269675, 1.551825, 4.351575], [4.091175, 1.269675, 3.937172], [1.551825, 4.373325, 4.351575], [4.373325, 4.091175, 3.937172], [-0.282173, 0.0, 6.21656], [3.103673, 2.8215, 6.21656], [0.0, 0.0, 0.0], [2.8215, 2.8215, 0.0], [0.0, 0.0, 4.144373], [2.8215, 2.8215, 4.144373], [2.8215, 0.0, 2.072187], [0.0, 2.8215, 2.072187], [2.8215, 0.0, 6.21656], [0.0, 2.8215, 6.21656]]}, "structure_after_relaxing_A": {"symbols": ["O", "O", "O", "O", "O", "O", "O", "O", "O", "O", "O", "O", "Sc", "Sc", "Sc", "Lu", "La", "La", "La", "La"], "cell": [[5.643, 0.0, 0.0], [0.0, 5.643, 0.0], [-0.031846, -0.004051, 8.349353]], "positions": [[1.131756, 1.656024, 7.914255], [3.984774, 1.157387, 0.437451], [1.62638, 4.481562, 7.911902], [4.479399, 3.982926, 0.435098], [0.552695, 0.165227, 2.076042], [2.259319, 2.985681, 2.037485], [1.05175, 1.683119, 4.657353], [3.958959, 1.080857, 3.67699], [1.652195, 4.558092, 4.672362], [4.559404, 3.95583, 3.691999], [5.058459, -0.169278, 6.273311], [3.351835, 2.653269, 6.311868], [-0.0, -0.0, -0.0], [2.8215, 2.8215, 0.0], [-0.015923, -0.002025, 4.174676], [2.805577, 2.819475, 4.174676], [2.887052, -0.219446, 2.041894], [-0.073181, 2.588073, 2.053645], [2.724103, 0.215395, 6.307459], [0.041335, 3.050876, 6.295708]]}}], "superlattice": {"thicknesses_A": {"KTaO₃": 21.9, "LaSc₀.₇₅Lu₀.₂₅O₃": 27.1}, "atoms_held": [1, 3, 6, 8, 11, 14, 17, 20, 23, 26, 29, 31, 34, 36, 39, 42, 45, 48, 51, 53, 56, 59, 63, 66, 70, 73, 76, 79, 82, 85, 89, 92, 95, 98, 102, 105, 108, 111, 115, 118], "structure_before_relaxing_A": {"symbols": ["O", "O", "O", "O", "O", "O", "O", "O", "O", "O", "O", "O", "O", "O", "O", "O", "O", "O", "O", "O", "O", "O", "O", "O", "O", "O", "O", "O", "O", "O", "O", "O", "O", "Ta", "Ta", "Ta", "Ta", "Ta", "Ta", "Ta", "Ta", "Ta", "Ta", "Ta", "K", "K", "K", "K", "K", "K", "K", "K", "K", "K", "K", "O", "O", "O", "O", "O", "O", "O", "O", "O", "O", "O", "O", "O", "O", "O", "O", "O", "O", "O", "O", "O", "O", "O", "O", "O", "O", "O", "O", "O", "O", "O", "O", "O", "O", "O", "O", "O", "O", "O", "Sc", "Sc", "Sc", "Sc", "Sc", "Sc", "Sc", "Sc", "Sc", "Sc", "Lu", "Lu", "Lu", "La", "La", "La", "La", "La", "La", "La", "La", "La", "La", "La", "La", "La"], "cell": [[5.643, 0.0, 0.0], [0.0, 5.643, 0.0], [-0.1035, -0.013166, 49.079938]], "positions": [[1.307042, 1.397818, 49.079416], [1.410542, 1.410984, 7.979311], [1.410542, 1.410984, 15.959144], [4.232042, 1.410516, 7.980355], [4.232042, 1.410516, 15.960188], [1.307458, 4.219318, 49.079416], [1.410958, 4.232484, 7.979311], [1.410958, 4.232484, 15.959144], [4.232458, 4.232016, 7.980355], [4.232458, 4.232016, 15.960188], [0.000791, -5.2e-05, 1.994958], [0.000791, -5.2e-05, 9.974791], [0.000791, -5.2e-05, 17.954624], [2.820709, 2.821448, 1.994958], [2.820709, 2.821448, 9.974791], [2.820709, 2.821448, 17.954624], [1.410542, 1.410984, 3.990439], [1.410542, 1.410984, 11.970272], [1.410542, 1.410984, 19.950105], [4.232042, 1.410516, 3.989395], [4.232042, 1.410516, 11.969228], [4.232042, 1.410516, 19.949061], [1.410958, 4.232484, 3.990439], [1.410958, 4.232484, 11.970272], [1.410958, 4.232484, 19.950105], [4.232458, 4.232016, 3.989395], [4.232458, 4.232016, 11.969228], [4.232458, 4.232016, 19.949061], [-0.000791, 5.2e-05, 5.984875], [-0.000791, 5.2e-05, 13.964708], [2.822291, 2.821552, 5.984875], [2.822291, 2.821552, 13.964708], [2.822291, 2.821552, 21.944541], [-0.0, -0.0, -0.0], [-0.0, -0.0, 7.979833], [-0.0, -0.0, 15.959666], [2.8215, 2.8215, 7.979833], [2.8215, 2.8215, 15.959666], [-0.0, -0.0, 3.989917], [-0.0, -0.0, 11.96975], [-0.0, -0.0, 19.949583], [2.8215, 2.8215, 3.989917], [2.8215, 2.8215, 11.96975], [2.8215, 2.8215, 19.949583], [2.821659, -0.000217, 1.994958], [2.821659, -0.000217, 9.974791], [2.821659, -0.000217, 17.954624], [-0.000159, 2.821283, 1.994958], [-0.000159, 2.821283, 9.974791], [-0.000159, 2.821283, 17.954624], [2.821341, 0.000217, 5.984875], [2.821341, 0.000217, 13.964708], [0.000159, 2.821717, 5.984875], [0.000159, 2.821717, 13.964708], [0.000159, 2.821717, 21.944541], [1.15564, 1.659062, 23.596781], [1.123794, 1.655011, 31.946134], [1.091948, 1.65096, 40.295487], [3.976812, 1.156374, 24.46933], [3.944966, 1.152323, 32.818683], [3.91312, 1.148272, 41.168036], [3.984774, 1.157387, 0.437451], [1.650264, 4.4846, 23.594428], [1.618418, 4.480549, 31.943781], [1.586572, 4.476498, 40.293134], [4.471437, 3.981913, 24.466977], [4.439591, 3.977862, 32.81633], [4.407745, 3.973811, 41.165683], [4.479399, 3.982926, 0.435098], [0.544733, 0.164214, 26.107921], [0.512887, 0.160163, 34.457274], [0.481041, 0.156112, 42.806627], [2.251357, 2.984668, 26.069364], [2.219511, 2.980617, 34.418717], [2.187665, 2.976566, 42.76807], [1.043788, 1.682106, 28.689232], [1.011942, 1.678055, 37.038585], [0.980096, 1.674004, 45.387938], [3.950997, 1.079844, 27.708869], [3.919151, 1.075793, 36.058222], [3.887305, 1.071742, 44.407575], [1.644233, 4.557079, 28.704241], [1.612387, 4.553028, 37.053594], [1.580541, 4.548977, 45.402947], [4.551442, 3.954817, 27.723878], [4.519596, 3.950766, 36.073231], [4.48775, 3.946715, 44.422584], [5.082343, 5.47676, 21.955837], [5.050497, 5.472709, 30.30519], [5.018651, 5.468658, 38.654543], [4.986805, 5.464607, 47.003896], [3.343873, 2.652256, 30.343747], [3.312027, 2.648205, 38.6931], [3.280181, 2.644154, 47.042453], [-0.007962, -0.001013, 24.031879], [-0.039808, -0.005064, 32.381232], [-0.071654, -0.009115, 40.730585], [2.813538, 2.820487, 24.031879], [2.781692, 2.816436, 32.381232], [2.749846, 2.812385, 40.730585], [2.8215, 2.8215, 0.0], [-0.023885, -0.003038, 28.206555], [-0.055731, -0.007089, 36.555908], [-0.087577, -0.01114, 44.905261], [2.797615, 2.818462, 28.206555], [2.765769, 2.814411, 36.555908], [2.733923, 2.81036, 44.905261], [2.87909, 5.422541, 26.073773], [2.847244, 5.41849, 34.423126], [2.815398, 5.414439, 42.772479], [5.561857, 2.58706, 26.085524], [5.530011, 2.583009, 34.434877], [5.498165, 2.578958, 42.78423], [2.747987, 0.218433, 21.989985], [2.716141, 0.214382, 30.339338], [2.684295, 0.210331, 38.688691], [2.652449, 0.20628, 47.038044], [0.033373, 3.049863, 30.327587], [0.001527, 3.045812, 38.67694], [-0.030319, 3.041761, 47.026293]]}, "structure_after_relaxing_A": {"symbols": ["O", "O", "O", "O", "O", "O", "O", "O", "O", "O", "O", "O", "O", "O", "O", "O", "O", "O", "O", "O", "O", "O", "O", "O", "O", "O", "O", "O", "O", "O", "O", "O", "O", "Ta", "Ta", "Ta", "Ta", "Ta", "Ta", "Ta", "Ta", "Ta", "Ta", "Ta", "K", "K", "K", "K", "K", "K", "K", "K", "K", "K", "K", "O", "O", "O", "O", "O", "O", "O", "O", "O", "O", "O", "O", "O", "O", "O", "O", "O", "O", "O", "O", "O", "O", "O", "O", "O", "O", "O", "O", "O", "O", "O", "O", "O", "O", "O", "O", "O", "O", "O", "Sc", "Sc", "Sc", "Sc", "Sc", "Sc", "Sc", "Sc", "Sc", "Sc", "Lu", "Lu", "Lu", "La", "La", "La", "La", "La", "La", "La", "La", "La", "La", "La", "La", "La"], "cell": [[5.643, 0.0, 0.0], [0.0, 5.643, 0.0], [-0.1035, -0.013166, 49.079938]], "positions": [[1.184307, 1.447394, 48.627868], [1.410542, 1.410984, 7.979311], [1.403023, 1.412807, 15.942128], [4.232042, 1.410516, 7.980355], [4.227379, 1.414243, 15.980639], [1.355532, 4.36389, 48.621932], [1.410958, 4.232484, 7.979311], [1.404063, 4.233431, 15.941966], [4.232458, 4.232016, 7.980355], [4.224304, 4.234263, 15.980992], [0.141612, 0.006753, 1.940047], [0.000791, -5.2e-05, 9.974791], [0.054127, -0.002756, 17.957115], [2.724203, 2.830492, 2.051755], [2.820709, 2.821448, 9.974791], [2.741567, 2.818799, 17.954439], [1.410226, 1.406311, 4.026694], [1.410542, 1.410984, 11.970272], [1.43102, 1.379164, 20.105031], [4.248308, 1.407665, 3.951512], [4.232042, 1.410516, 11.969228], [4.202253, 1.388115, 19.856554], [1.409863, 4.244601, 4.027978], [1.410958, 4.232484, 11.970272], [1.451192, 4.283479, 20.104947], [4.24811, 4.246125, 3.952242], [4.232458, 4.232016, 11.969228], [4.228492, 4.233546, 19.864947], [-0.013882, 0.00221, 5.980731], [-0.000791, 5.2e-05, 13.964708], [2.838795, 2.823936, 6.002211], [2.822291, 2.821552, 13.964708], [3.029908, 2.737348, 21.873078], [-0.038971, 0.024395, 0.010846], [0.0, 0.0, 7.979833], [0.005488, 0.009706, 15.959932], [2.8215, 2.8215, 7.979833], [2.817247, 2.83149, 15.95651], [0.025851, -0.009496, 4.021172], [0.0, 0.0, 11.96975], [-0.033621, 0.062334, 19.971108], [2.828437, 2.810997, 3.956518], [2.8215, 2.8215, 11.96975], [2.835349, 2.90041, 19.962228], [2.850155, -0.00525, 2.003256], [2.821659, -0.000217, 9.974791], [2.811267, 0.022497, 17.928903], [-0.015141, 2.818019, 2.000611], [-0.000159, 2.821283, 9.974791], [-0.003982, 2.838397, 17.940201], [2.831876, -0.001804, 5.98869], [2.821341, 0.000217, 13.964708], [0.002016, 2.81945, 5.988411], [0.000159, 2.821717, 13.964708], [0.025941, 2.898852, 22.051012], [1.32885, 1.521051, 23.756455], [1.123794, 1.655011, 31.946134], [1.088545, 1.651928, 40.297126], [4.041905, 1.143121, 24.303208], [3.944966, 1.152323, 32.818683], [3.908723, 1.151102, 41.172299], [4.193774, 1.299038, -0.003241], [1.792703, 4.53935, 23.697906], [1.618418, 4.480549, 31.943781], [1.583007, 4.479361, 40.291426], [4.486223, 3.994317, 24.494943], [4.439591, 3.977862, 32.81633], [4.403308, 3.977134, 41.172639], [4.373956, 4.181838, -0.02015], [0.541741, 0.129271, 26.125749], [0.512887, 0.160163, 34.457274], [0.461272, 0.152291, 42.795584], [2.287328, 2.984327, 26.07427], [2.219511, 2.980617, 34.418717], [2.187776, 2.979493, 42.748025], [1.06742, 1.673311, 28.685478], [1.011942, 1.678055, 37.038585], [0.908225, 1.738619, 45.298848], [3.973709, 1.08338, 27.67522], [3.919151, 1.075793, 36.058222], [3.853504, 1.035789, 44.4486], [1.655709, 4.548147, 28.715241], [1.612387, 4.553028, 37.053594], [1.658162, 4.625373, 45.310093], [4.585256, 3.935716, 27.732941], [4.519596, 3.950766, 36.073231], [4.524034, 3.907641, 44.496599], [5.336537, 5.624526, 21.891214], [5.053843, 5.473979, 30.305375], [5.018651, 5.468658, 38.654543], [5.11964, 5.541141, 46.975786], [3.354252, 2.647234, 30.346155], [3.312027, 2.648205, 38.6931], [3.165001, 2.675783, 46.986699], [0.07952, -0.049548, 24.069189], [-0.039808, -0.005064, 32.381232], [-0.079896, -0.006874, 40.721164], [2.815042, 2.82044, 24.056431], [2.781692, 2.816436, 32.381232], [2.749624, 2.815143, 40.72094], [2.829888, 2.855443, -0.008701], [-0.011868, -0.009615, 28.204781], [-0.055731, -0.007089, 36.555908], [-0.063068, -0.01547, 44.873321], [2.82117, 2.82144, 28.207032], [2.765769, 2.814411, 36.555908], [2.705344, 2.803483, 44.874153], [2.904388, 5.443852, 26.024002], [2.847244, 5.41849, 34.423126], [2.801036, 5.415894, 42.7726], [5.594701, 2.583134, 26.073089], [5.530011, 2.583009, 34.434877], [5.494966, 2.5792, 42.789215], [2.803029, 0.208702, 22.145187], [2.718529, 0.214294, 30.339864], [2.684295, 0.210331, 38.688691], [2.711709, 0.148218, 47.018925], [0.044946, 3.049375, 30.315287], [0.001527, 3.045812, 38.67694], [-0.116566, 2.961416, 47.006132]]}}, "run_times": ["r²SCAN relaxation of a strained layer in the DFT code, 4 runs (20 atoms): 20 to 170 s each on 16 vCPUs (AMD EPYC, Intel Xeon).", "r²SCAN bands and permittivity of a strained layer in the DFT code, 2 runs (20 atoms): 50 to 182 s each on 16 vCPUs (AMD EPYC, Intel Xeon).", "r²SCAN, HSE06, dielectric-dependent hybrid and spin–orbit levels of a strained layer in the DFT code, 2 runs (20 atoms): 105 to 344 s each on 16 vCPUs (AMD EPYC, Intel Xeon).", "r²SCAN relaxation of the superlattice (120 atoms): 317 s on 16 vCPUs (AMD EPYC)."]}